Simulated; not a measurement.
{"formula": "Zr6MoZn5", "space_group": "Cmmm", "property": "relaxed structure and formation energy", "method": {"name": "r²SCAN", "program": "dft", "known_error": "On alloys and other crystals with few anions or none in our tests, it missed measured formation enthalpies by 0.05 eV per atom and volumes by 1.5% on average. Its competing phases and elements may have used any of our builds. Put on one zero, their energies agreed within 0.13 meV per atom in nine of ten, but about one magnetic run in fifty ended in another state."}, "notes": ["A learned potential took the relaxation's first steps, and DFT finished it. No distortion of lower symmetry was looked for, except any that an order of spins or orbitals brings, so the crystal may be unstable against one.", "The hull is built from a list of measured and predicted phases of these elements, in the same method. Most of those were relaxed by a learned potential and then loosely by DFT, which in a few left the potential's cell as it was.", "In our tests the cohesive energies of 22 transition metals missed by 0.4 eV per atom on average, and a compound carries its elements' errors in proportion.", "The states at the Fermi level are averaged over about 0.1 eV.", "A label such as Zr1 counts that element's sites, in the structure's order.", "The formation energy is relative to ω-Zr (lower in r²SCAN than its usual form), bcc Mo and hcp Zn.", "Our list of phases has no other structure of this formula, so none was compared."], "values": {"formation_energy_eV_per_atom": -0.285, "energy_above_hull_meV_per_atom": 0, "cohesive_energy_eV_per_atom": 4.21, "band_gap_eV": 0.0, "states_at_fermi_level_per_eV_per_atom": 0.66, "unenhanced_sommerfeld_coefficient_mJ_per_K2_per_mol_of_atoms": 1.56, "density_g_per_cm3": 7.27, "volume_Å3_per_atom": 18.46, "magnetic_order": "none", "dimensions_of_bonding": 3, "is_polar": false, "nearest_neighbours_Å": {"Zr–Zn": 2.85, "Zr–Mo": 2.86}, "neighbours": {"Zr1": "6 Zn (2 at 2.85, 2 at 2.89 and 2 at 2.90 Å), 2 Mo at 2.89 Å and 6 Zr (4 at 3.32 and 2 at 3.33 Å)", "Zr2": "1 Mo at 2.86 Å, 7 Zn at 2.87 to 2.92 Å and 6 Zr (1 at 3.30, 2 at 3.32 and 3 at 3.36 Å)", "Mo": "8 Zr (4 at 2.86 and 4 at 2.89 Å) and 6 Zn (4 at 3.30 and 2 at 3.33 Å)", "Zn1": "8 Zr (4 at 2.87 and 4 at 2.89 Å) and 2 Mo at 3.33 Å", "Zn2": "8 Zr (2 at 2.85, 4 at 2.88 and 2 at 2.92 Å), 2 Mo at 3.30 Å and 4 Zn (2 at 3.33 and 2 at 3.39 Å)", "Zn3": "8 Zr (2 at 2.88 and 6 at 2.90 Å) and 6 Zn (2 at 3.29, 2 at 3.33 and 2 at 3.35 Å)"}, "lowest_mixture_of_other_formulas": [{"formula": "ZrZn", "space_group": "Pm-3m", "share_of_atoms": 0.833, "formation_energy_eV_per_atom": -0.322, "structure_is_from": "the Materials Project"}, {"formula": "ZrMo2", "space_group": "Fd-3m", "share_of_atoms": 0.125, "formation_energy_eV_per_atom": -0.13, "structure_is_from": "the Materials Project"}, {"formula": "Zr", "share_of_atoms": 0.042}], "energy_above_that_mixture_meV_per_atom": -1}, "structure": {"cell": {"a": 4.721, "b": 14.102, "c": 6.656}, "sites": [["Zr", "4k", 0, 0, 0.2499], ["Zr", "8n", 0, 0.3346, 0.2478], ["Mo", "2b", 0.5, 0, 0], ["Zn", "2c", 0.5, 0, 0.5], ["Zn", "4i", 0, 0.1638, 0], ["Zn", "4j", 0, 0.1685, 0.5]], "relaxed_in": "r²SCAN", "before_relaxation": {"source": "a calculated one from the Alexandria database", "space_group": "Cmmm", "cell": {"a": 4.75, "b": 14.179, "c": 6.678}, "sites": [["Zr", "4k", 0, 0, 0.2497], ["Zr", "8n", 0, 0.335, 0.248], ["Mo", "2b", 0.5, 0, 0], ["Zn", "2c", 0.5, 0, 0.5], ["Zn", "4i", 0, 0.165, 0], ["Zn", "4j", 0, 0.1689, 0.5]]}}, "notes_on_the_results": {"notes": ["The relaxed crystal is itself among the listed phases, one from Alexandria.", "No lower state came from starting with parallel or opposed spins."]}, "run_times": {"relaxation_and_ground_state": ["The learned potential PET-MAD, first guess at the structure, which DFT may not use (12 atoms): 12 s on 4 vCPUs (Intel Xeon).", "r²SCAN single point, 9 runs (12 atoms): from 9 s (144 k-points, light settings) to 31 s (144 k-points, spin-polarised, light settings) on 4 vCPUs (AMD EPYC), summing to 3.3 min.", "r²SCAN single point, 2 runs (spin-polarised, light settings): 11 s (12 atoms, 144 k-points) and 19 s (24 atoms, 72 k-points) on 16 vCPUs (AMD EPYC).", "r²SCAN relaxation (12 atoms, 200 k-points, 4 steps): 12 s on 16 vCPUs (AMD EPYC).", "r²SCAN single point with band energies (12 atoms, 192 k-points, bands at 188 k-points): 13 s on 16 vCPUs (AMD EPYC).", "Together these used 29 vCPU-minutes."]}}